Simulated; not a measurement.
{"formula": "Ni4In3Ga2", "space_group": "C2/m", "property": "relaxed structure and formation energy", "method": {"name": "r²SCAN", "program": "dft", "known_error": "On alloys and other crystals with few anions or none in our tests, it missed measured formation enthalpies by 0.05 eV per atom and volumes by 1.5% on average. Its competing phases and elements may have used any of our builds. Put on one zero, their energies agreed within 0.13 meV per atom in nine of ten, but about one magnetic run in fifty ended in another state."}, "notes": ["A learned potential took the relaxation's first steps, and DFT finished it. No distortion of lower symmetry was looked for, except any that an order of spins or orbitals brings, so the crystal may be unstable against one.", "The hull is built from a list of measured and predicted phases of these elements, in the same method. Most of those were relaxed by a learned potential and then loosely by DFT, which in a few left the potential's cell as it was.", "In our tests the cohesive energies of 22 transition metals missed by 0.4 eV per atom on average, and a compound carries its elements' errors in proportion.", "The states at the Fermi level are averaged over about 0.1 eV.", "A label such as Ni1 counts that element's sites, in the structure's order.", "Our list of phases has no other structure of this formula, so none was compared."], "values": {"formation_energy_eV_per_atom": -0.196, "energy_above_hull_meV_per_atom": 107, "cohesive_energy_eV_per_atom": 3.69, "band_gap_eV": 0.0, "states_at_fermi_level_per_eV_per_atom": 0.39, "unenhanced_sommerfeld_coefficient_mJ_per_K2_per_mol_of_atoms": 0.91, "density_g_per_cm3": 8.43, "volume_Å3_per_atom": 15.72, "magnetic_order": "none", "dimensions_of_bonding": 3, "is_polar": false, "nearest_neighbours_Å": {"Ni–Ga": 2.33, "Ni–In": 2.58}, "neighbours": {"Ni1": "2 Ga at 2.40 Å, 2 Ni at 2.47 and 2.76 Å and 6 In (5 at 2.58 to 2.75 and 1 at 3.37 Å)", "Ni2": "3 Ga (2 at 2.33 and 1 at 2.47 Å), 3 Ni (2 at 2.54 and 1 at 2.76 Å) and 4 In (1 at 2.70, 2 at 2.76 and 1 at 2.79 Å)", "In1": "8 Ni (4 at 2.76, 2 at 2.79 and 2 at 3.37 Å) and 6 Ga (4 at 3.11 and 2 at 3.28 Å)", "In2": "6 Ni at 2.58 to 2.75 Å, 3 Ga (1 at 2.84 and 2 at 3.18 Å) and 1 In at 3.10 Å", "Ga": "5 Ni (2 at 2.33, 2 at 2.40 and 1 at 2.47 Å) and 5 In (1 at 2.84, 2 at 3.11 and 2 at 3.18 Å)"}, "shortest_distances_of_other_pairs_Å": {"Ga–Ga": 3.79}, "lowest_mixture_of_other_formulas": [{"formula": "Ni2In3", "space_group": "P-3m1", "share_of_atoms": 0.556, "formation_energy_eV_per_atom": -0.223, "structure_is_from": "the Materials Project"}, {"formula": "NiGa", "space_group": "P6/mmm", "share_of_atoms": 0.444, "formation_energy_eV_per_atom": -0.402, "structure_is_by_analogy": true}], "energy_above_that_mixture_meV_per_atom": 107}, "structure": {"cell": {"a": 9.102, "b": 3.785, "c": 8.288, "beta": 97.64}, "sites": [["Ni", "4i", 0.0954, 0, 0.6205], ["Ni", "4i", 0.2847, 0, 0.9097], ["In", "2a", 0, 0, 0], ["In", "4i", 0.378, 0, 0.6141], ["Ga", "4i", 0.3319, 0, 0.2096]], "relaxed_in": "r²SCAN", "before_relaxation": {"source": "a calculated one from the Alexandria database", "space_group": "C2/m", "cell": {"a": 9.284, "b": 3.811, "c": 8.396, "beta": 97.84}, "sites": [["Ni", "4i", 0.0936, 0, 0.6202], ["Ni", "4i", 0.2855, 0, 0.9109], ["In", "2a", 0, 0, 0], ["In", "4i", 0.3762, 0, 0.6143], ["Ga", "4i", 0.3325, 0, 0.2106]]}}, "notes_on_the_results": {"notes": ["The formation energy is relative to ferromagnetic fcc Ni, tetragonal In and α-Ga.", "The NiGa in the mixture lies 41 meV per atom below a measured form, which is in space group Pm-3m (COD 1523760).", "No lower state came from starting with parallel spins."]}, "run_times": {"relaxation_and_ground_state": ["The learned potential PET-OMat, first guess at the structure, which DFT may not use (9 atoms): 9 s on 4 vCPUs (AMD EPYC).", "r²SCAN single point, 2 runs (9 atoms): 10 s (243 k-points, light settings) and 14 s (72 k-points, spin-polarised) on 4 vCPUs (AMD EPYC).", "r²SCAN single point, 3 runs (9 atoms): from 7 s to 13 s (both of those: 243 k-points, spin-polarised, light settings) on 16 vCPUs, summing to 30 s.", "r²SCAN relaxation (9 atoms, 288 k-points, 6 steps): 13 s on 16 vCPUs (AMD EPYC).", "r²SCAN single point with band energies (9 atoms, 384 k-points, bands at 432 k-points): 15 s on 16 vCPUs (AMD EPYC).", "Together these used 18 vCPU-minutes."]}}